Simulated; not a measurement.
{"formula": "NaBF4", "space_group": "Cmcm", "property": "an error bar on a formation energy", "method": {"name": "BEEF-vdW's ensemble, starting from the crystal as relaxed in r²SCAN", "program": "VASP 6.6.1", "settings": {"compare": "elements"}, "run_in": "BEEF-vdW", "as_run": ["Energies in BEEF-vdW, by VASP. Each spread is one standard deviation over its ensemble of functionals, with the structures and densities held.", "The crystal was relaxed again in BEEF-vdW, and its volume grew by 9.6%."], "by_quantity": ["formation energy: BEEF-vdW, with its ensemble's spread"], "in_general": "The crystal, its elements and competing phases are relaxed in BEEF-vdW, which has an ensemble of variants (Wellendorff et al., 2012). All variants are GGAs with the same dispersion, so their spread misses shared errors. Of our 124 nonmagnetic compounds, 65% had a measured enthalpy within one spread. BEEF-vdW's formation enthalpies averaged 0.18 eV per atom too shallow for insulators, 0.12 for carbides, nitrides and borides, and about right for intermetallics. VASP gives the energies, their parts, forces and stresses, and ASE makes the ensemble's members from the parts. Our own scripts step the structures to their minima, take differences between phases, and work out the members' spread and shares."}, "notes": ["Energies in BEEF-vdW, by VASP. Each spread is one standard deviation over its ensemble of functionals, with the structures and densities held.", "It wasn't set against any competing phase."], "caution": "Some of these results are doubtful; see the notes after them.", "structure": {"cell": {"a": 6.772, "b": 6.082, "c": 6.77}, "sites": [["Na", "4c", 0, 0.1481, 0.25], ["B", "4c", 0, 0.6515, 0.25], ["F", "8f", 0, 0.213, 0.5824], ["F", "8g", 0.1679, 0.5174, 0.25]], "relaxed_in": "r²SCAN", "starting_structure": "a measured one from the Crystallography Open Database"}, "values": {"formation_energy_in_BEEF-vdW_in_eV_per_atom": "-3.037 (relaxed again to a volume 10% larger than its ground state's)", "spread_of_the_formation_energy_over_BEEF-vdW's_ensemble_in_eV_per_atom": "0.189 (relaxed again to a volume 10% larger than its ground state's)"}, "notes_on_the_results": {"notes": ["The crystal was relaxed again in BEEF-vdW, and its volume grew by 9.6%.", "Formation energy: −3.037 eV per atom, with a spread of 0.189, from bcc Na (space group Im-3m), α-rhombohedral B (space group R-3m) and F₂ molecules.", "In BEEF-vdW the crystal relaxed again to a volume 10% larger than its ground state's. So a difference from a value for the ground state's structure may be partly the structure's."], "on_the_method": {"uncertainty_of_the_calculation": {"formation energy": "0.19 eV per atom"}}}, "run_times": {"this_calculation": ["VASP, BEEF-vdW single point, 2 runs (12 atoms): 22 s (32 k-points, light settings) and 64 s (144 k-points) on 16 vCPUs (AMD EPYC).", "The learned potential PET-OMat, finite-difference Hessian to precondition DFT's relaxation (12 atoms): 8 s on 4 vCPUs (Intel Xeon).", "VASP, BEEF-vdW relaxation (12 atoms, 32 k-points, 7 steps): 2.1 min on 16 vCPUs (AMD EPYC).", "VASP, BEEF-vdW single point with its error ensemble, 4 runs: from 9 s (1 atom, 15×15×15 k-mesh) to 3.0 min (2 atoms, 1 k-point) on 16 vCPUs, summing to 4.8 min.", "Together these used 2.2 vCPU-hours."]}}